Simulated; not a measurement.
{"formula": "Co2IrPd", "space_group": "P4/mmm", "property": "plasma frequency and Fermi velocity", "method": {"name": "r²SCAN", "program": "The DFT code and BoltzTraP2 26.3.1", "known_error": "In our tests on 28 metals, its plasma frequencies missed the measured ones by 13% in the median and were mostly too high, most of all in the magnets Fe and FeSn, at 1.7 and 2.6 times the measured."}, "notes": ["BoltzTraP2 interpolated the bands from 355 irreducible k-points. The sums over the Fermi surface are at 300 K, without spin–orbit coupling. The plasma frequency is Drude's, unscreened. All electrons are taken to have one mean free path λ, which isn't calculated. Correlations that make electrons heavier are left out.", "These are the figures of the magnetic order that is given, and can change much with that order.", "The remaining notes are on the crystal's structure and ground state.", "r²SCAN puts the magnetic metals Cr, Fe and Co too low in energy beside many of their compounds, so one that has been made can seem unstable, most of all where that element is among its competing phases.", "The magnetic orders were compared without spin–orbit coupling, which is strong on Ir, and can change which is lowest.", "r²SCAN can give a metal moments that are too large, or that the real one lacks, and can choose the wrong order."], "structure": {"cell": {"a": 2.692, "c": 7.256}, "sites": [["Co", "2g", 0, 0, 0.2447], ["Ir", "1c", 0.5, 0.5, 0], ["Pd", "1d", 0.5, 0.5, 0.5]], "relaxed_in": "r²SCAN", "starting_structure": "a calculated one from the Alexandria database"}, "values": {"plasma_frequency_eV": 6.35, "rms_fermi_velocity_1e5_m_per_s": 5.23, "resistivity_times_mean_free_path_1e-16_ohm_m2": 7.53, "lowest_plasma_frequency_eV": 5.32, "highest_plasma_frequency_eV": 6.81, "resistivity_times_mean_free_path_along_best_axis_1e-16_ohm_m2": 6.37, "resistivity_times_mean_free_path_along_worst_axis_1e-16_ohm_m2": 11.9, "spin_polarisation_of_current_percent": 33}, "ground_state": {"method": "r²SCAN", "program": "dft", "energy_above_hull_meV_per_atom": 64, "magnetic_order": "ferromagnetic"}, "notes_on_the_results": {"notes": ["The plasma frequency is 6.81 eV in the ab plane and 5.32 along c, with a root mean square of 6.35.", "The resistivity times λ is 6.37 × 10⁻¹⁶ Ω m² in the ab plane and 11.9 along c, with a harmonic mean of 7.53.", "The mean plasma frequency is 5.18 eV for the majority spin and 3.68 eV for the minority spin, which add in squares. In these sums the two spins have 0.19 and 0.55 states per eV and atom, with root-mean-square velocities of 8.42 and 3.52 × 10⁵ m/s. With one relaxation time, the current's spin polarisation is 33%, in favour of the majority spin."]}, "run_times": {"this_property": ["r²SCAN single point with band energies (4 atoms, 3,888 k-points, bands at 140 k-points, spin-polarised): 69 s on 4 vCPUs (Intel Xeon).", "r²SCAN single point with band energies, 2 runs (4 atoms, 3,888 k-points, spin-polarised): 20 s (bands at 355 k-points) and 25 s (bands at 320 k-points) on 16 vCPUs (Intel Xeon).", "BoltzTraP2, band interpolation and Boltzmann transport, 2 runs (4 atoms, 15 bands): 25 s (140 irreducible k-points) and 39 s (355 irreducible k-points) on 4 vCPUs (AMD EPYC).", "Together these used 21 vCPU-minutes."]}}